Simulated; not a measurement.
{"formula": "Sr2MgAu4Sn3", "space_group": "P-4m2", "property": "plasma frequency and Fermi velocity", "method": {"name": "r²SCAN", "program": "The DFT code and BoltzTraP2 26.3.1", "known_error": "In our tests on 28 metals, its plasma frequencies missed the measured ones by 13% in the median and were mostly too high, most of all in the magnets Fe and FeSn, at 1.7 and 2.6 times the measured."}, "notes": ["BoltzTraP2 interpolated the bands from 228 irreducible k-points. The sums over the Fermi surface are at 300 K, without spin–orbit coupling. The plasma frequency is Drude's, unscreened. All electrons are taken to have one mean free path λ, which isn't calculated. Correlations that make electrons heavier are left out."], "structure": {"cell": {"a": 4.678, "c": 11.25}, "sites": [["Sr", "2g", 0, 0.5, 0.262], ["Mg", "1a", 0, 0, 0], ["Au", "1c", 0.5, 0.5, 0.5], ["Au", "1d", 0, 0, 0.5], ["Au", "2g", 0, 0.5, 0.8704], ["Sn", "1b", 0.5, 0.5, 0], ["Sn", "2g", 0, 0.5, 0.6315]], "relaxed_in": "r²SCAN", "starting_structure": "a calculated one from the Alexandria database"}, "values": {"plasma_frequency_eV": 4.71, "rms_fermi_velocity_1e5_m_per_s": 7.01, "resistivity_times_mean_free_path_1e-16_ohm_m2": 16.9, "lowest_plasma_frequency_eV": 4.5, "highest_plasma_frequency_eV": 4.81, "resistivity_times_mean_free_path_along_best_axis_1e-16_ohm_m2": 15.6, "resistivity_times_mean_free_path_along_worst_axis_1e-16_ohm_m2": 20.1}, "ground_state": {"method": "r²SCAN", "program": "dft", "energy_above_hull_meV_per_atom": 21, "magnetic_order": "none"}, "notes_on_the_results": {"notes": ["The plasma frequency is 4.81 eV in the ab plane and 4.50 along c, with a root mean square of 4.71. On their own k-mesh, these sums have 0.43 states per eV and atom at the Fermi level.", "The resistivity times λ is 15.6 × 10⁻¹⁶ Ω m² in the ab plane and 20.1 along c, with a harmonic mean of 16.9."]}, "run_times": {"this_property": ["r²SCAN single point with band energies (10 atoms, 196 k-points, bands at 40 k-points): 36 s on 4 vCPUs (AMD EPYC).", "r²SCAN single point with band energies, 4 runs (10 atoms, 196 k-points): from 13 s (bands at 92 k-points) to 44 s (bands at 320 k-points) on 16 vCPUs (AMD EPYC), summing to 1.8 min.", "BoltzTraP2, band interpolation and Boltzmann transport, 3 runs (10 atoms, 6 bands): from 7 s (92 irreducible k-points) to 10 s (40 irreducible k-points) on 4 vCPUs (Intel Xeon), summing to 26 s.", "Together these used 33 vCPU-minutes."]}}